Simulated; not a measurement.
{"material": "amorphous Ge₂₃Te₇₇", "family": "chalcogenide glasses", "design": {"Ge": 23, "As": 0, "Sb": 0, "Si": 0, "Ga": 0, "chalcogens": {"Te": 100}}, "nominal_atomic_percent": {"Ge": 23, "Te": 77.0}, "method": "A learned potential (a NEP fitted to r²SCAN-D3) cooled 16 melts of about 400 atoms from 1400 K at 0.5 K/ps in LAMMPS. The melts were cooled under 0.1 GPa, which was then released. The densities and neighbours are the potential's, at 300 K, over the 16 that stayed amorphous. The mean coordination counts an atom's neighbours, which lie within 1.18 times the sum of the covalent radii. The neighbours are counted in the same way. The rest are means over small cells, which the potential quenched faster. r²SCAN-D3 in the DFT code relaxed the atoms without spin, in a cell whose volume the potential had set, and HSE06 was run on the result. A gap lies between a cell's highest filled and lowest empty levels at Γ. The gap without tail states leaves about four orbitals per hundred atoms out of each band. The formation energy is from the elements' crystals, with no correction. The quench is many orders of magnitude faster than any real melt's, and the glass has no hydrogen or pores, so a deposited film may be denser or lighter. This composition may crystallise or unmix when it is really melted. In tests r²SCAN-D3 lowered the potential's resting cells by 20 to 75 meV/atom, so the potential's structures are approximate.", "check_against_measurements": {"summary": "This method's density was compared with 44 bulk chalcogenide glasses. It was 5% low on average and 12% low at worst, and a change between any two was off by 4.4% (root mean square). Between like glasses of one series it did no better than keeping the volume of an atom constant. The error follows the composition, for a reason that is unchecked. Ge–As–Se glasses with at most 25% Ge and at least 60% Se were 6 to 10% too light and GeS₂ 12%, while selenides with 33 to 40% Ge were within 2%, glasses with Ga within about 3%, and tellurides 0 to 5% too light. The number density is the same quantity over the known mean mass, so it has the same errors. No deposited film was compared, and nor was any gap, formation energy or coordination number.", "properties": {"density": {"bar": "met", "least_change_taken_as_resolved": "13%"}, "number density": {"bar": "met", "least_change_taken_as_resolved": "13%"}}}, "density_g_per_cm3": {"mean": 5.36, "standard_error": 0.008}, "atoms_per_nm3": {"mean": 28.078, "standard_error": 0.043}, "mean_coordination": {"mean": 2.638, "standard_error": 0.01}, "formation_energy_ev_per_atom": {"mean": 0.072, "standard_error": 0.002}, "r2scan_gap_ev": {"mean": 0.351, "standard_error": 0.033}, "r2scan_gap_without_tail_states_ev": {"mean": 0.877, "standard_error": 0.012}, "hse06_gap_ev": {"mean": 0.572, "standard_error": 0.049}, "hse06_gap_without_tail_states_ev": {"mean": 1.189, "standard_error": 0.016}, "each_glass_density_g_per_cm3": [5.386, 5.431, 5.384, 5.368, 5.334, 5.34, 5.348, 5.38, 5.29, 5.338, 5.336, 5.378, 5.327, 5.358, 5.39, 5.368], "neighbours": {"Ge": {"Ge": {"number": 0.174, "distance_angstrom": 2.532}, "Te": {"number": 3.747, "distance_angstrom": 2.663}}, "Te": {"Ge": {"number": 1.119, "distance_angstrom": 2.663}, "Te": {"number": 1.136, "distance_angstrom": 2.888}}}, "small_cells": {"asked": 6, "relaxed": 6, "with_hse06": 6, "whose_relaxation_ended_early": 0, "with_crystalline_order": 0}, "run_times": ["a learned potential's quench at 0.5 K/ps in LAMMPS, 4 melts to a run, 4 runs (400 atoms): 5,427 to 5,471 s each on 4 vCPUs (AMD EPYC).", "a learned potential's quench of 6 small cells in LAMMPS (79 atoms): 268 s on 4 vCPUs (AMD EPYC).", "r²SCAN-D3 relaxation, 6 runs (79 to 81 atoms): 150 to 1,007 s each on 16 vCPUs (AMD EPYC, Intel Xeon).", "r²SCAN-D3 single point, 6 runs (79 to 81 atoms): 9 to 21 s each on 16 vCPUs (AMD EPYC).", "HSE06 single point, 6 runs (79 to 81 atoms): 32 to 57 s each on 16 vCPUs (AMD EPYC)."]}